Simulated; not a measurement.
{"formula": "RbKMgH4", "space_group": "Cmcm", "property": "relaxed structure and formation energy", "method": {"name": "r²SCAN", "program": "dft", "known_error": "On compounds other than oxides and halides in our tests, it missed measured formation enthalpies by 0.06 eV per atom and volumes by 1.6% on average. Its competing phases and elements may have used any of our builds. Put on one zero, their energies agreed within 0.13 meV per atom in nine of ten, but about one magnetic run in fifty ended in another state."}, "notes": ["A learned potential took the relaxation's first steps, and DFT finished it. No distortion of lower symmetry was looked for, except any that an order of spins or orbitals brings, so the crystal may be unstable against one.", "The hull is built from a list of measured and predicted phases of these elements, in the same method. Most of those were relaxed by a learned potential and then loosely by DFT, which in a few left the potential's cell as it was.", "The formation energy leaves out zero-point energy, which matters with so much hydrogen.", "A label such as H1 counts that element's sites, in the structure's order.", "The formation energy is relative to bcc Rb, bcc K, hcp Mg and H₂ molecules.", "Our list of phases has no other structure of this formula, so none was compared.", "The gap in r²SCAN is typically 20 to 30% too narrow, by our tests."], "values": {"formation_energy_eV_per_atom": -0.336, "energy_above_hull_meV_per_atom": 3, "cohesive_energy_eV_per_atom": 2.14, "band_gap_eV": 3.89, "gap_is_direct": false, "least_direct_gap_eV": 4.18, "density_g_per_cm3": 2.2, "volume_Å3_per_atom": 16.49, "magnetic_order": "none", "dimensions_of_bonding": 3, "is_polar": false, "nearest_neighbours_Å": {"Mg–H": 1.97, "K–H": 2.81, "Rb–H": 2.89}, "neighbours": {"Rb": "9 H (4 at 2.89, 4 at 2.90 and 1 at 2.91 Å)", "K": "9 H (4 at 2.81, 4 at 2.89 and 1 at 2.98 Å)", "Mg": "6 H (1 at 1.97, 1 at 2.01 and 4 at 2.04 Å) [MgH₆ octahedron]", "H1": "1 Mg at 2.01 Å, 3 K (2 at 2.89 and 1 at 2.98 Å) and 2 Rb at 2.89 Å", "H2": "1 Mg at 1.97 Å, 3 Rb (2 at 2.89 and 1 at 2.91 Å) and 2 K at 2.89 Å", "H3": "2 Mg at 2.04 Å (180° apart), 2 K at 2.81 Å and 2 Rb at 2.90 Å"}, "shortest_distances_of_other_pairs_Å": {"K–Mg": 3.47, "Rb–Mg": 3.54, "Rb–K": 3.99}, "lowest_mixture_of_other_formulas": [{"formula": "K2MgH4", "space_group": "I4/mmm", "share_of_atoms": 0.5, "formation_energy_eV_per_atom": -0.352, "structure_is_from": "the Materials Project"}, {"formula": "Rb2MgH4", "space_group": "I4/mmm", "share_of_atoms": 0.5, "formation_energy_eV_per_atom": -0.327, "structure_is_by_analogy": true}], "energy_above_that_mixture_meV_per_atom": 3}, "structure": {"cell": {"a": 5.771, "b": 13.868, "c": 5.768}, "sites": [["Rb", "4c", 0, 0.1015, 0.25], ["K", "4c", 0, 0.3893, 0.25], ["Mg", "4c", 0, 0.7496, 0.25], ["H", "4c", 0, 0.6044, 0.25], ["H", "4c", 0, 0.8917, 0.25], ["H", "8d", 0.25, 0.25, 0]], "relaxed_in": "r²SCAN", "before_relaxation": {"source": "a calculated one from the Alexandria database", "space_group": "Cmcm", "cell": {"a": 5.771, "b": 13.835, "c": 5.771}, "sites": [["Rb", "4c", 0, 0.1017, 0.25], ["K", "4c", 0, 0.3902, 0.25], ["Mg", "4c", 0, 0.7494, 0.25], ["H", "4c", 0, 0.6034, 0.25], ["H", "4c", 0, 0.8924, 0.25], ["H", "8d", 0.25, 0.25, 0]]}}, "notes_on_the_results": {"notes": ["Through its 6 H, Mg shares corners with 4 Mg (Mg–H–Mg 180°). That count leaves out Rb and K.", "No moments survive from a start with parallel spins.", "The band gap is indirect, from a point near k = (0.55, 0, 0.45) to a point near k = (0.55, 0, 0). The least direct gap lies at a point near k = (0.5, 0, 0.5). Here k is in the reciprocal axes of the conventional cell."]}, "run_times": {"relaxation_and_ground_state": ["The learned potential PET-MAD, first guess at the structure, which DFT may not use (14 atoms): 10 s on 4 vCPUs (AMD EPYC).", "r²SCAN single point, 2 runs (14 atoms): 5 s (36 k-points, spin-polarised) and 8 s (160 k-points) on 4 vCPUs (AMD EPYC).", "r²SCAN relaxation (14 atoms, 36 k-points, 4 steps): 6 s on 4 vCPUs (AMD EPYC).", "r²SCAN single point with band energies, 3 runs (14 atoms, 36 k-points): from 8 s (bands at 63 k-points) to 10 s (bands at 22 k-points) on 4 vCPUs (AMD EPYC), summing to 26 s.", "Together these used 3.7 vCPU-minutes."]}}